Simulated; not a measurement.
{"material": "amorphous SiO₂/largely crystalline HfO₂ with an oxide layer of 75% Mg and 25% Li", "family": "dipole layers between amorphous silica and largely crystalline hafnia", "design": {"dopant": "Mg", "codopant": "Li", "share": 25}, "added_cations_1e14_per_cm2": {"Li": 1.81, "Mg": 5.44}, "method": "Learned potentials made this structure. NEP89 quenched the two films, and PET-MAD relaxed them, and then, with every mass set to 25 u, melted the middle of the stack at 5000 K, held it at 3200 K for 4.5 ps, cooled it to 1400 K in 9 ps and then to 100 K, and relaxed it. r²SCAN at 500 eV (PAW, Γ point, dipole correction) then relaxed it for up to 12 steps, towards 0.12 eV/Å. Atoms tagged 0 stayed where the potentials put them, and those tagged 2 moved as one body. The undoped stacks' and crystalline oxides' values were calculated beforehand in the DFT code, with the same PAW files. A threshold shift is the vacuum step of a blank, which is the same stack with a layer of HfO₂, less this stack's.", "check_against_measurements": "This method missed its check: for six elements, differences between mean shifts were 0.32 V off, where 0.25 was allowed and predicting no change gives 0.44. That supports a large change's direction, and not its size. The other quantities are unchecked. No measured shift was compared for Li.", "limits": "There is no silicon channel, gate metal or fixed charge, and the layer was put at the interface by hand. The potentials have no explicit long-range electrostatics. PET-MAD's energies favour large dipoles more than r²SCAN's do, so it probably exaggerates differences between layers. The slab's free faces can set its gap. The melt's height is fixed by an assumed volume for each oxide, which the added thickness mostly repeats.", "note": "This is one small glass. Its step scatters from glass to glass by 0.6 to 1.2 V, depending on the layer, so only the mean of many is a prediction. A state's shares are as the DFT code divides it among the atoms, and another division would give other shares.", "zero_of_the_shifts": "The blank only adds HfO₂ to HfO₂, which should shift nothing, yet its vacuum step lies 0.26 ± 0.05 V from that of the stack with no layer, for an unknown cause. So the zero of these shifts is unsure by about that much, and those from the blank were mostly more negative than the measured ones.", "threshold_shift_of_all_cells_V": {"mean": -0.521, "standard_error": 0.086, "cells": 126, "mean_from_the_stack_with_no_layer": -0.262}, "r2SCAN": {"vacuum_step_hafnia_less_silica_eV": -0.425, "slab_gap_eV": 4.144, "highest_filled_state_shares": {"O": 0.93, "Si": 0.01, "Hf": 0.05, "Li": 0.0, "Mg": 0.01}, "lowest_empty_state_shares": {"O": 0.62, "Si": 0.11, "Hf": 0.19, "Li": 0.02, "Mg": 0.07}, "threshold_shift_V": -0.665, "largest_force_left_eV_per_angstrom": 0.093, "dopants": {"Li": {"effective_coordination_number": 2.81, "oxygen_bond_angstrom": 1.858, "share_of_its_oxygens_on_Si": 0.83, "share_of_its_oxygens_on_Hf": 0.17}, "Mg": {"effective_coordination_number": 3.91, "oxygen_bond_angstrom": 1.995, "share_of_its_oxygens_on_Si": 0.48, "share_of_its_oxygens_on_Hf": 0.62}}, "Si_O_Si_bridges": 43, "oxygens_on_one_Si": 10, "O_O_bonds": 0}, "structure_from_the_learned_potentials": {"cell_angstrom": [10.5, 10.5, 28.0], "elements": "O O O Si O O Si Si O O O O O O Si O O Si Si O O O Si O O Si Si Si Si O O O Si Si O O O O O O O O O Si O Si O O O O O O Si Si Si O Si O Si O Si O O Si O Si Si O O O O O O O Hf Hf O O O Hf O O O Hf O Hf Hf O O O O Hf O Hf O O Hf O Hf O Hf O O Hf O Hf O O O O O O Hf O O O O Hf Hf Hf O O O O O Hf O Hf O O O Hf Hf Hf O O Hf O Hf O O O O O O Li O O O O O Li Mg Mg Mg Mg O Mg Mg", "tags": "010101000100110001111001111100000010100001110011001100111000000011110011212111122111122221111111211112222122122221112211222111121211211221221121111111111111111", "positions_angstrom": [[1.491, 1.993, 8.849], [2.423, 4.332, 10.174], [9.067, 2.102, 5.343], [4.684, 8.653, 11.852], [9.126, 8.83, 7.5], [1.177, 6.108, 11.655], [10.117, 4.784, 8.224], [3.852, 3.66, 6.512], [1.049, 8.034, 7.567], [4.315, 10.252, 11.872], [8.272, 7.332, 5.5], [5.706, 0.946, 8.07], [7.102, 2.16, 9.815], [0.465, 10.174, 8.663], [5.2, 6.271, 7.126], [8.322, 10.027, 5.305], [3.523, 3.583, 8.072], [0.83, 0.77, 9.728], [1.044, 4.602, 11.005], [1.004, 8.469, 12.634], [5.567, 2.536, 12.137], [2.605, 4.09, 5.599], [10.39, 8.672, 8.503], [1.858, 0.199, 10.849], [7.361, 6.133, 13.245], [6.969, 2.597, 11.405], [8.708, 0.331, 11.173], [6.97, 5.518, 11.722], [1.323, 4.971, 5.974], [8.034, 4.657, 5.696], [4.728, 7.453, 6.12], [4.507, 6.543, 8.574], [7.152, 0.854, 8.821], [3.943, 8.838, 6.416], [2.4, 7.785, 10.08], [4.949, 4.838, 6.422], [10.31, 4.77, 9.849], [9.481, 3.463, 7.52], [6.614, 1.457, 5.624], [8.233, 0.871, 7.602], [0.058, 4.29, 5.234], [7.689, 10.226, 9.91], [2.792, 1.23, 13.192], [3.81, 7.863, 9.234], [1.112, 4.947, 7.602], [1.286, 8.006, 5.955], [9.947, 1.115, 10.534], [3.504, 2.099, 10.579], [4.82, 10.1, 5.99], [6.773, 6.34, 7.387], [7.763, 6.496, 10.738], [9.896, 8.016, 9.849], [9.26, 3.594, 5.903], [5.319, 1.043, 6.479], [2.752, 2.957, 9.353], [4.979, 8.385, 10.267], [3.11, 0.849, 11.646], [9.29, 6.03, 7.585], [9.034, 8.709, 5.876], [0.013, 8.662, 5.226], [8.076, 6.075, 6.504], [2.578, 8.879, 5.566], [1.52, 6.485, 5.477], [8.101, 0.973, 5.979], [6.108, 8.479, 12.668], [1.97, 7.557, 11.679], [6.89, 7.553, 13.806], [5.392, 5.426, 11.607], [3.565, 8.89, 7.995], [4.25, 2.17, 6.083], [3.482, 7.67, 12.314], [7.681, 4.028, 11.613], [6.801, 5.384, 22.067], [10.403, 5.118, 20.167], [4.089, 5.621, 22.167], [10.39, 8.954, 14.238], [9.155, 8.262, 17.696], [5.454, 8.273, 17.474], [4.226, 0.174, 16.582], [4.206, 1.719, 22.206], [8.113, 0.27, 22.209], [3.521, 8.461, 14.812], [7.549, 6.278, 17.292], [7.262, 8.161, 16.659], [9.977, 1.462, 17.288], [6.871, 7.312, 21.381], [1.307, 3.577, 20.598], [5.168, 7.334, 22.6], [10.387, 3.502, 22.186], [2.874, 8.296, 17.494], [3.459, 3.838, 13.951], [9.435, 2.109, 15.513], [7.646, 2.798, 15.998], [1.466, 1.89, 17.836], [8.309, 1.161, 19.785], [0.867, 3.464, 12.057], [9.464, 9.092, 22.002], [1.089, 9.791, 15.598], [4.035, 7.247, 16.14], [2.491, 5.673, 16.072], [9.072, 10.338, 18.455], [7.93, 8.07, 22.774], [8.216, 6.194, 20.236], [9.079, 5.121, 21.761], [5.596, 1.968, 20.774], [0.911, 8.415, 17.24], [2.62, 2.128, 21.125], [4.8, 5.408, 20.352], [6.019, 7.435, 15.141], [2.235, 5.034, 21.604], [2.884, 0.01, 22.366], [8.388, 9.025, 20.292], [6.291, 3.89, 20.619], [6.188, 0.612, 14.686], [3.143, 9.252, 20.106], [6.98, 3.924, 18.806], [10.162, 6.781, 22.247], [4.079, 8.948, 21.836], [6.008, 1.06, 16.591], [4.204, 9.733, 18.432], [4.536, 3.669, 22.681], [5.397, 0.029, 22.327], [7.924, 3.308, 21.665], [7.86, 1.365, 12.114], [0.738, 7.046, 18.795], [9.357, 6.191, 18.497], [9.771, 4.84, 17.222], [9.291, 1.813, 21.544], [5.075, 5.347, 16.326], [0.112, 0.364, 22.154], [0.14, 7.395, 15.525], [6.746, 4.366, 16.955], [6.733, 0.128, 20.701], [3.572, 3.968, 15.892], [0.539, 9.978, 18.519], [2.782, 7.362, 22.062], [1.593, 0.232, 20.633], [7.715, 10.228, 16.931], [1.199, 6.839, 20.855], [5.704, 8.783, 20.433], [0.305, 1.8, 19.998], [1.842, 3.595, 18.664], [0.741, 8.808, 20.97], [5.871, 0.338, 18.688], [5.179, 2.9, 16.737], [5.042, 1.42, 13.498], [0.166, 3.474, 14.876], [8.791, 9.509, 12.066], [2.754, 0.781, 18.8], [2.326, 2.332, 16.101], [9.461, 0.417, 14.403], [9.62, 6.377, 10.63], [2.977, 10.293, 15.093], [8.054, 8.315, 10.481], [7.673, 10.406, 13.697], [0.501, 5.307, 15.792], [8.131, 8.463, 14.471], [1.682, 2.866, 13.713], [4.292, 4.008, 12.174]]}, "structure_after_r2SCAN": {"cell_angstrom": [10.5, 10.5, 28.0], "elements": "O O O Si O O Si Si O O O O O O Si O O Si Si O O O Si O O Si Si Si Si O O O Si Si O O O O O O O O O Si O Si O O O O O O Si Si Si O Si O Si O Si O O Si O Si Si O O O O O O O Hf Hf O O O Hf O O O Hf O Hf Hf O O O O Hf O Hf O O Hf O Hf O Hf O O Hf O Hf O O O O O O Hf O O O O Hf Hf Hf O O O O O Hf O Hf O O O Hf Hf Hf O O Hf O Hf O O O O O O Li O O O O O Li Mg Mg Mg Mg O Mg Mg", "tags": "010101000100110001111001111100000010100001110011001100111000000011110011212111122111122221111111211112222122122221112211222111121211211221221121111111111111111", "positions_angstrom": [[1.491, 1.993, 8.849], [2.483, 4.305, 10.196], [9.067, 2.102, 5.343], [4.661, 8.669, 11.784], [9.126, 8.83, 7.5], [1.206, 6.062, 11.65], [10.117, 4.784, 8.224], [3.852, 3.66, 6.512], [1.049, 8.034, 7.567], [4.262, 10.248, 11.805], [8.272, 7.332, 5.5], [5.706, 0.946, 8.07], [7.115, 2.21, 9.743], [0.448, 10.182, 8.651], [5.2, 6.271, 7.126], [8.322, 10.027, 5.305], [3.523, 3.583, 8.072], [0.796, 0.791, 9.711], [1.065, 4.565, 10.979], [1.003, 8.488, 12.473], [5.508, 2.681, 11.978], [2.605, 4.09, 5.599], [10.39, 8.672, 8.503], [1.784, 0.224, 10.86], [7.449, 6.239, 13.179], [6.942, 2.672, 11.32], [8.7, 0.405, 11.139], [7.036, 5.578, 11.674], [1.323, 4.971, 5.974], [8.034, 4.657, 5.696], [4.728, 7.453, 6.12], [4.507, 6.543, 8.574], [7.152, 0.854, 8.821], [3.943, 8.838, 6.416], [2.377, 7.734, 10.018], [4.949, 4.838, 6.422], [10.339, 4.772, 9.833], [9.481, 3.463, 7.52], [6.614, 1.457, 5.624], [8.233, 0.871, 7.602], [0.058, 4.29, 5.234], [7.677, 10.245, 9.914], [2.817, 1.328, 13.102], [3.796, 7.855, 9.213], [1.112, 4.947, 7.602], [1.286, 8.006, 5.955], [9.901, 1.2, 10.458], [3.539, 2.009, 10.454], [4.82, 10.1, 5.99], [6.773, 6.34, 7.387], [7.85, 6.508, 10.666], [9.918, 8.025, 9.852], [9.26, 3.594, 5.903], [5.319, 1.043, 6.479], [2.764, 2.931, 9.337], [4.954, 8.431, 10.198], [3.091, 0.86, 11.577], [9.29, 6.03, 7.585], [9.034, 8.709, 5.876], [0.013, 8.662, 5.226], [8.076, 6.075, 6.504], [2.578, 8.879, 5.566], [1.52, 6.485, 5.477], [8.101, 0.973, 5.979], [6.162, 8.53, 12.45], [1.978, 7.526, 11.62], [6.894, 7.669, 13.656], [5.465, 5.55, 11.547], [3.565, 8.89, 7.995], [4.25, 2.17, 6.083], [3.509, 7.605, 12.212], [7.709, 4.067, 11.59], [6.61, 5.662, 21.717], [10.21, 5.387, 19.81], [3.898, 5.899, 21.817], [10.3, 9.162, 13.95], [9.03, 8.535, 17.394], [5.288, 8.534, 17.186], [4.073, 0.465, 16.312], [4.015, 1.996, 21.856], [7.922, 0.547, 21.859], [3.531, 8.724, 14.5], [7.368, 6.562, 17.065], [7.114, 8.432, 16.428], [9.803, 1.746, 16.961], [6.68, 7.589, 21.03], [1.116, 3.855, 20.247], [4.977, 7.612, 22.25], [10.196, 3.779, 21.836], [2.725, 8.57, 17.16], [3.395, 4.023, 13.762], [9.266, 2.398, 15.198], [7.466, 3.067, 15.643], [1.296, 2.136, 17.518], [8.133, 1.44, 19.44], [0.855, 3.369, 11.948], [9.273, 9.369, 21.652], [1.011, 10.014, 15.27], [3.912, 7.489, 15.853], [2.351, 5.944, 15.777], [8.929, 10.624, 18.138], [7.739, 8.347, 22.423], [8.025, 6.472, 19.886], [8.889, 5.398, 21.41], [5.406, 2.245, 20.423], [0.768, 8.683, 16.933], [2.429, 2.405, 20.774], [4.609, 5.686, 20.002], [5.929, 7.615, 14.91], [2.044, 5.311, 21.254], [2.693, 0.288, 22.016], [8.198, 9.302, 19.941], [6.1, 4.167, 20.268], [6.04, 0.79, 14.475], [2.934, 9.517, 19.766], [6.838, 4.171, 18.475], [9.972, 7.058, 21.896], [3.888, 9.225, 21.486], [5.852, 1.335, 16.357], [4.03, 9.982, 18.122], [4.346, 3.946, 22.331], [5.206, 0.306, 21.976], [7.734, 3.586, 21.315], [7.782, 1.41, 12.032], [0.604, 7.292, 18.445], [9.196, 6.456, 18.173], [9.525, 5.111, 16.865], [9.1, 2.09, 21.193], [4.935, 5.606, 16.046], [-0.079, 0.641, 21.804], [0.015, 7.627, 15.242], [6.622, 4.645, 16.636], [6.542, 0.406, 20.35], [3.427, 4.229, 15.699], [0.405, 10.276, 18.176], [2.592, 7.639, 21.712], [1.402, 0.509, 20.283], [7.561, 10.497, 16.654], [1.008, 7.116, 20.505], [5.513, 9.06, 20.083], [0.12, 2.083, 19.637], [1.683, 3.863, 18.306], [0.55, 9.085, 20.619], [5.706, 0.602, 18.371], [5.037, 3.177, 16.5], [4.91, 1.687, 13.393], [0.021, 3.742, 14.597], [8.879, 9.588, 12.025], [2.604, 1.066, 18.478], [2.15, 2.572, 15.769], [9.369, 0.658, 14.188], [9.69, 6.392, 10.622], [2.902, 10.512, 14.804], [8.078, 8.346, 10.495], [7.565, 10.571, 13.635], [0.353, 5.561, 15.493], [8.06, 8.649, 14.324], [1.651, 2.94, 13.677], [4.266, 4.192, 12.037]]}, "run_times": ["melt and quench of 2 cells with the learned potential PET-MAD, 64 runs (159 atoms): 2,486 to 4,878 s each on 4 vCPUs (AMD EPYC, Intel Xeon).", "r²SCAN relaxation, 127 runs (159 atoms): 87 to 1,360 s each on 16 vCPUs (AMD EPYC, Intel Xeon).", "HSE06 single point, 4 runs (159 atoms): 569 to 758 s each on 16 vCPUs (Intel Xeon)."]}